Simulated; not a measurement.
{"formula": "VIr", "space_group": "P4/mmm", "property": "relaxed structure and formation energy", "method": {"name": "r²SCAN", "program": "dft", "known_error": "On magnetic metals in our tests, it missed measured formation enthalpies by 0.08 eV per atom and volumes by 2% on average."}, "notes": ["A learned potential took the relaxation's first steps, and DFT finished it. No distortion of lower symmetry was looked for, except any that an order of spins or orbitals brings, so the crystal may be unstable against one.", "The values with spin–orbit coupling rest on a further run, with no atom moved and the spins started along c. All the others leave it out.", "The hull is built from a list of measured and predicted phases of these elements, in the same method. Most of those were relaxed by a learned potential and then loosely by DFT, which in a few left the potential's cell as it was.", "In our tests the cohesive energies of 22 transition metals missed by 0.4 eV per atom on average, and a compound carries its elements' errors in proportion.", "The states at the Fermi level are averaged over about 0.1 eV.", "The formation energy is relative to bcc V and fcc Ir.", "A real form can lie above another if it is made at high pressure or temperature. DFT can also misrank two forms, as r²SCAN puts rutile above anatase, and hcp Co above bcc.", "r²SCAN can give a metal moments that are too large, or that the real one lacks, and can choose the wrong order."], "caution": "Some of these results are doubtful; see the notes after them.", "structure": {"cell": {"a": 2.751, "c": 3.629}, "sites": [["V", "1a", 0, 0, 0], ["Ir", "1d", 0.5, 0.5, 0.5]], "relaxed_in": "r²SCAN", "before_relaxation": {"source": "a calculated one from the Materials Project", "space_group": "P4/mmm", "cell": {"a": 2.747, "c": 3.633}, "sites": [["V", "1a", 0, 0, 0], ["Ir", "1d", 0.5, 0.5, 0.5]]}}, "values": {"formation_energy_eV_per_atom": -0.564, "energy_above_hull_meV_per_atom": 42, "cohesive_energy_eV_per_atom": 6.46, "band_gap_eV": 0.0, "states_at_fermi_level_per_eV_per_atom": 0.78, "unenhanced_sommerfeld_coefficient_mJ_per_K2_per_mol_of_atoms": 1.85, "density_g_per_cm3": 14.71, "volume_Å3_per_atom": 13.73, "magnetic_order": "antiferromagnetic", "kind_of_order_is_decided_in_this_method": true, "net_moment_μB_per_formula_unit": 0.0, "formation_energy_with_spin_orbit_eV_per_atom": -0.563, "band_gap_with_spin_orbit_eV": 0.0, "states_at_fermi_level_with_spin_orbit_per_eV_per_atom": 0.82, "dimensions_of_bonding": 3, "is_polar": false, "nearest_neighbours_Å": {"V–Ir": 2.66}, "neighbours": {"V": "8 Ir at 2.66 Å and 4 V at 2.75 Å [cuboctahedron]", "Ir": "8 V at 2.66 Å and 4 Ir at 2.75 Å [cuboctahedron]"}, "lowest_mixture_of_other_formulas": [{"formula": "V3Ir", "space_group": "Pm-3n", "share_of_atoms": 0.5, "formation_energy_eV_per_atom": -0.563, "structure_is_from": "the Materials Project"}, {"formula": "VIr3", "space_group": "P6_3/mmc", "share_of_atoms": 0.5, "formation_energy_eV_per_atom": -0.554, "structure_is_from": "the Materials Project"}], "energy_above_that_mixture_meV_per_atom": -5}, "measured": ["Measured: volume 13.79 Å³/atom (diffraction).", "Measured: volume 14.00 Å³/atom (diffraction)."], "notes_on_the_results": {"notes": ["The crystal lies 42 meV per atom above another structure of this formula, a measured one (COD 2310206) in space group Cmmm. That structure has a formation energy of −0.605 eV per atom and 13.6 Å³ per atom, and is listed with 4 atoms in its primitive cell. On its own mesh of k-points, that structure's gap is zero in r²SCAN (a full calculation may find another magnetic order).", "The VIr₃ in the mixture lies 19 meV per atom below a measured form, which is in space group Pm-3m (COD 1538096).", "The relaxed crystal is itself among the listed phases, one from the Materials Project, and the Materials Project or the COD lists a sample in its space group.", "In its magnetic order, a distortion shifts atoms by up to 0.02 Å, which is averaged out in the structure that is given."]}, "run_times": {"relaxation_and_ground_state": ["r²SCAN single point, 13 runs: from 3 s (2 atoms, 360 k-points, spin-polarised) to 36 s (4 atoms, 1,296 k-points, spin-polarised, light settings) on 4 vCPUs (AMD EPYC), summing to 3.5 min.", "r²SCAN single point, 4 runs (8 atoms, spin-polarised): from 10 s (648 k-points, light settings) to 22 s (1,872 k-points) on 16 vCPUs (AMD EPYC), summing to 65 s.", "r²SCAN relaxation, 3 runs (2 atoms, 5 steps): from 10 s (3,240 k-points) to 46 s (3,240 k-points, spin-polarised) on 4 vCPUs (AMD EPYC), summing to 87 s.", "r²SCAN relaxation, 5 runs (spin-polarised): from 14 s (2 atoms, 7,514 k-points, 4 steps) to 29 s (2 atoms, 7,488 k-points, 5 steps) on 16 vCPUs (AMD EPYC), summing to 1.9 min.", "r²SCAN single point with band energies (8 atoms, 1,872 k-points, bands at 350 k-points, spin-polarised): 36 s on 16 vCPUs (AMD EPYC).", "r²SCAN single point with density of states (8 atoms, 160 k-points, 1,280-point k-mesh for the density of states, spin-polarised): 10 s on 16 vCPUs (AMD EPYC).", "r²SCAN+SOC single point with density of states (8 atoms, 160 k-points, 1,280-point k-mesh for the density of states): 95 s on 16 vCPUs (AMD EPYC).", "Together these used 1.7 vCPU-hours."]}}